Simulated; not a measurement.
{"formula": "La6Ru3Ag", "space_group": "P2_1/m", "property": "relaxed structure and formation energy", "method": {"name": "r²SCAN", "program": "dft", "known_error": "On alloys and other crystals with few anions or none in our tests, it missed measured formation enthalpies by 0.05 eV per atom and volumes by 1.5% on average. Its competing phases and elements may have used any of our builds. Put on one zero, their energies agreed within 0.13 meV per atom in nine of ten, but about one magnetic run in fifty ended in another state."}, "notes": ["The hull is built from a list of measured and predicted phases of these elements, in the same method. Most of those were relaxed by a learned potential and then loosely by DFT, which in a few left the potential's cell as it was.", "In our tests the cohesive energies of 22 transition metals missed by 0.4 eV per atom on average, and a compound carries its elements' errors in proportion.", "The states at the Fermi level are averaged over about 0.1 eV.", "A label such as La1 counts that element's sites, in the structure's order.", "The formation energy is relative to double hcp La, hcp Ru and fcc Ag.", "Our list of phases has no other structure of this formula, so none was compared."], "structure": {"cell": {"a": 12.098, "b": 4.236, "c": 12.08, "beta": 109.35}, "sites": [["La", "2e", 0.047, 0.25, 0.401], ["La", "2e", 0.1085, 0.25, 0.945], ["La", "2e", 0.3694, 0.25, 0.5462], ["La", "2e", 0.5688, 0.25, 0.9112], ["La", "2e", 0.7354, 0.25, 0.2377], ["La", "2e", 0.7934, 0.25, 0.7405], ["Ru", "2e", 0.0367, 0.25, 0.1758], ["Ru", "2e", 0.3417, 0.25, 0.9041], ["Ru", "2e", 0.7899, 0.25, 0.4913], ["Ag", "2e", 0.4312, 0.25, 0.2972]], "relaxed_in": "r²SCAN", "before_relaxation": {"source": "a calculated one from the Alexandria database", "space_group": "P2_1/m", "cell": {"a": 12.092, "b": 4.222, "c": 12.208, "beta": 109.26}, "sites": [["La", "2e", 0.0411, 0.25, 0.3971], ["La", "2e", 0.1109, 0.25, 0.9484], ["La", "2e", 0.3671, 0.25, 0.5396], ["La", "2e", 0.5704, 0.25, 0.9109], ["La", "2e", 0.7285, 0.25, 0.2376], ["La", "2e", 0.7925, 0.25, 0.7404], ["Ru", "2e", 0.0434, 0.25, 0.1738], ["Ru", "2e", 0.3393, 0.25, 0.914], ["Ru", "2e", 0.7953, 0.25, 0.4913], ["Ag", "2e", 0.4379, 0.25, 0.2984]]}}, "values": {"formation_energy_eV_per_atom": -0.268, "energy_above_hull_meV_per_atom": 41, "cohesive_energy_eV_per_atom": 4.8, "band_gap_eV": 0.0, "states_at_fermi_level_per_eV_per_atom": 0.66, "unenhanced_sommerfeld_coefficient_mJ_per_K2_per_mol_of_atoms": 1.55, "density_g_per_cm3": 7.08, "volume_Å3_per_atom": 29.2, "magnetic_order": "none", "dimensions_of_bonding": 3, "is_polar": false, "nearest_neighbours_Å": {"La–Ru": 2.68, "La–Ag": 3.29}, "neighbours": {"La1": "4 Ru (1 at 2.68, 2 at 2.89 and 1 at 3.62 Å) and 6 La (1 at 3.63, 4 at 3.65 and 1 at 3.71 Å)", "La2": "4 Ru (2 at 2.83, 1 at 3.02 and 1 at 3.18 Å) and 5 La (1 at 3.79, 2 at 3.93 and 2 at 3.96 Å)", "La3": "2 Ru at 2.80 Å (98° apart), 3 Ag (2 at 3.30 and 1 at 3.33 Å) and 5 La (1 at 3.71, 2 at 3.89 and 2 at 3.98 Å)", "La4": "3 Ru (1 at 2.72 and 2 at 3.01 Å), 2 Ag at 3.29 Å and 4 La (2 at 3.77, 1 at 3.79 and 1 at 3.92 Å)", "La5": "3 Ru (2 at 2.69 and 1 at 2.91 Å), 6 La at 3.63 to 3.96 Å and 1 Ag at 3.98 Å [1 more Ru at 3.96 Å]", "La6": "3 Ru (2 at 2.89 and 1 at 3.00 Å), 2 Ag at 3.35 Å and 6 La at 3.65 to 3.98 Å", "Ru1": "6 La at 2.68 to 3.18 Å [octahedron, uneven bonds, angles 81 to 110°]", "Ru2": "6 La at 2.69 to 3.02 Å [octahedron, uneven bonds, angles 82 to 104°]", "Ru3": "7 La (6 at 2.80 to 3.00 and 1 at 3.62 Å)", "Ag": "8 La (7 at 3.29 to 3.35 and 1 at 3.98 Å)"}, "lowest_mixture_of_other_formulas": [{"formula": "La2Ru", "space_group": "Pnma", "share_of_atoms": 0.75, "formation_energy_eV_per_atom": -0.319, "structure_is_from": "OQMD"}, {"formula": "LaAg2", "space_group": "Imma", "share_of_atoms": 0.15, "formation_energy_eV_per_atom": -0.3, "structure_is_from": "the Materials Project"}, {"formula": "LaRu", "space_group": "P6_3/mmc", "share_of_atoms": 0.1, "formation_energy_eV_per_atom": -0.244, "structure_is_from": "OQMD"}], "energy_above_that_mixture_meV_per_atom": 41}, "notes_on_the_results": {"notes": ["DFT reaches this structure both by itself and after a learned potential has taken the relaxation's first steps. No distortion of lower symmetry was looked for, except any that an order of spins or orbitals brings, so the crystal may be unstable against one.", "No lower state came from starting with parallel or opposed spins."]}, "run_times": {"relaxation_and_ground_state": ["The learned potential PET-MAD, first guess at the structure, which DFT may not use (20 atoms): 14 s on 4 vCPUs (AMD EPYC).", "r²SCAN single point, 2 runs (20 atoms, 18 k-points, spin-polarised): 66 to 69 s each on 4 vCPUs (Intel Xeon).", "r²SCAN single point, 14 runs (20 atoms): from 17 s to 1.7 min (both of those: 56 k-points, spin-polarised, light settings) on 16 vCPUs, summing to 7.2 min.", "r²SCAN relaxation, 2 runs (20 atoms): 26 s (32 k-points, 5 steps) and 83 s (81 k-points, 6 steps) on 16 vCPUs (Intel Xeon).", "r²SCAN single point with band energies (20 atoms, 84 k-points, bands at 148 k-points): 1.7 min on 16 vCPUs (Intel Xeon).", "Together these used 3.0 vCPU-hours."]}}